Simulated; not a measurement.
{"formula": "LaIr2Ga2", "space_group": "P4/nmm", "property": "plasma frequency and Fermi velocity", "method": {"name": "r²SCAN", "program": "The DFT code and BoltzTraP2 26.3.1", "known_error": "In our tests on 28 metals, its plasma frequencies missed the measured ones by 13% in the median and were mostly too high, most of all in the magnets Fe and FeSn, at 1.7 and 2.6 times the measured."}, "notes": ["BoltzTraP2 interpolated the bands from 126 irreducible k-points. The sums over the Fermi surface are at 300 K, without spin–orbit coupling. The plasma frequency is Drude's, unscreened. All electrons are taken to have one mean free path λ, which isn't calculated. Correlations that make electrons heavier are left out."], "values": {"plasma_frequency_eV": 3.8, "rms_fermi_velocity_1e5_m_per_s": 5.08, "resistivity_times_mean_free_path_1e-16_ohm_m2": 17.9, "lowest_plasma_frequency_eV": 3.0, "highest_plasma_frequency_eV": 4.15, "resistivity_times_mean_free_path_along_best_axis_1e-16_ohm_m2": 15.0, "resistivity_times_mean_free_path_along_worst_axis_1e-16_ohm_m2": 29.3}, "structure": {"origin_choice": 2, "cell": {"a": 4.311, "c": 10.186}, "sites": [["La", "2c", 0.25, 0.25, 0.2397], ["Ir", "2a", 0.75, 0.25, 0], ["Ir", "2c", 0.25, 0.25, 0.6297], ["Ga", "2b", 0.75, 0.25, 0.5], ["Ga", "2c", 0.25, 0.25, 0.8763]], "relaxed_in": "r²SCAN", "starting_structure": "a calculated one from the Open Quantum Materials Database"}, "ground_state": {"method": "r²SCAN", "program": "dft", "energy_above_hull_meV_per_atom": 0, "magnetic_order": "none"}, "notes_on_the_results": {"notes": ["The plasma frequency is 4.15 eV in the ab plane and 3.00 along c, with a root mean square of 3.80. On their own k-mesh, these sums have 0.41 states per eV and atom at the Fermi level.", "The resistivity times λ is 15.0 × 10⁻¹⁶ Ω m² in the ab plane and 29.3 along c, with a harmonic mean of 17.9."]}, "run_times": {"this_property": ["r²SCAN single point with band energies (10 atoms, 256 k-points, bands at 50 k-points): 18 s on 4 vCPUs (AMD EPYC).", "r²SCAN single point with band energies, 2 runs (10 atoms, 256 k-points): 16 s (bands at 126 k-points) and 16 s (bands at 320 k-points) on 16 vCPUs (AMD EPYC).", "BoltzTraP2, band interpolation and Boltzmann transport, 2 runs (10 atoms, 9 bands): 5 s (50 irreducible k-points) and 6 s (126 irreducible k-points) on 4 vCPUs (AMD EPYC).", "Together these used 10 vCPU-minutes."]}}